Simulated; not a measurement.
{"formula": "La4Bi2AsS", "space_group": "Imma", "property": "Bader charges", "method": {"name": "r²SCAN+rVV10, with Bader's analysis of the density", "program": "our DFT code", "known_error": "In our tests on over 100 crystals, our DFT code's and VASP's mean charges of an element differed by 0.01 e in the median, and by about 0.3 e at most, in perchlorates, where our DFT code's match a calculation with all the electrons."}, "notes": ["A Bader charge is not an oxidation state: in a salt it's usually smaller, and in an alloy it also counts how the atoms share the space.", "Our own script averages the atoms' charges, and gives any maximum of the density on a bond between two like atoms of a non-metal or metalloid to those atoms.", "Electrons between the atoms, as in an electride, count as an atom's unless the density has a maximum there.", "The values leave out spin–orbit coupling."], "structure": {"cell": {"a": 8.919, "b": 8.984, "c": 12.64}, "sites": [["La", "8h", 0, 0.0142, 0.7429], ["La", "8i", 0.2359, 0.25, 0.5072], ["Bi", "4a", 0, 0, 0], ["Bi", "4c", 0.25, 0.25, 0.25], ["As", "4d", 0.25, 0.25, 0.75], ["S", "4b", 0, 0, 0.5]], "relaxed_in": "r²SCAN+rVV10", "starting_structure": "a calculated one from the Alexandria database"}, "values": {"mean_charges_e": {"La": 1.59, "Bi": -1.54, "As": -1.77, "S": -1.49}, "mean_basin_volumes_Å3": {"La": 24.1, "Bi": 44.4, "As": 36.3, "S": 31.7}}, "ground_state": {"method": "r²SCAN+rVV10", "program": "our DFT code", "energy_above_hull_meV_per_atom": 48, "magnetic_order": "none"}, "run_times": {"this_property": ["Our DFT code, r²SCAN+rVV10 single point with Bader charges (16 atoms, 192 k-points): 34 s on 16 vCPUs (Intel Xeon)."]}}